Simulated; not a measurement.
{"formula": "FeTe", "space_group": "Cmme", "property": "relaxed structure and ground state", "method": {"name": "r²SCAN+D3", "program": "dft", "in_general": "The crystal is relaxed with density functional theory in a plane-wave PAW code, using r²SCAN+D3, with spin. That is r²SCAN, a meta-GGA functional, with the D3(BJ) correction for dispersion forces. DFT starts from a learned potential's guess (PET-MAD or PET-OMat) where that lies near the starting structure, and from the starting structure too where the guess goes far. A few collinear magnetic orders are tried wherever a moment survives, and the relaxation keeps the starting symmetry unless such an order lowers it. All this is at 0 K, for perfectly ordered crystals, without zero-point energy, spin–orbit coupling or a Hubbard U. D3 adds an attraction between pairs of atoms, whose strength goes by their elements and their numbers of neighbours. It is used with Becke–Johnson damping and without its three-body term. D4 has one, but its pair terms differ too, since they depend on charges and have other fitted numbers. In the binding between layers, chains or molecules, that difference outweighed the triples in about half of 38 crystals that we compared. For some elements the pairs' strength can change abruptly with the number of neighbours, which put steps of up to 75 meV per atom in the energies of their measured crystals as we scaled the cells. Such steps turned up with Cr, Mn, Fe, Co, Ni, Ge, Mo, Tc, Ru, Pd, In, Sn, W, Re, Tl and Pb, though seldom with some of them.", "caveats": ["Spin–orbit coupling, which is left out, may narrow or close this gap. In our tests on 257 tellurides, pooled over methods from PBE and r²SCAN to hybrids and G₀W₀, it took 0.2 eV off the gap in the median, and up to 0.6.", "Real crystals have extra Fe between the layers, as in Fe₁.₀₅Te. It is left out here."]}, "notes": ["The dispersion term of r²SCAN+D3 can change abruptly with an atom's number of neighbours. As we scaled measured crystals' cells, this put steps of up to 43 meV per atom in the energies of some with Fe. We didn't check this crystal or its elements' references for such a step. One could make its cell and energy wrong."], "caution": "Some of these results are doubtful; see the notes after them.", "values": {"volume_Å3_per_atom": 25.21, "density_g_per_cm3": 6.04, "formation_energy_eV_per_atom": -0.15, "band_gap_eV": 0.49, "least_direct_gap_eV": 0.51, "magnetic_order": "antiferromagnetic", "net_spin_moment_μB_per_formula_unit": 0.0, "largest_atomic_spin_moment_μB": 3.07}, "structure": {"cell": {"a": 5.545, "b": 5.924, "c": 6.14}, "sites": [["Fe", "4a", 0.25, 0, 0], ["Te", "4g", 0, 0.25, 0.2684]], "relaxed_in": "r²SCAN+D3", "starting_structure": "a calculated one from the Materials Project", "before_relaxation": {"space_group": "P4/nmm", "origin_choice": 2, "cell": {"a": 3.656, "c": 6.515}, "sites": [["Fe", "2a", 0.75, 0.25, 0], ["Te", "2c", 0.25, 0.25, 0.2797]]}}, "notes_on_the_results": {"notes": ["Relaxed FeTe: space group Cmme, 4 atoms in the primitive cell, 25.21 Å³ per atom, 6.04 g/cm³", "The crystal began in space group P4/nmm with 4 atoms in the primitive cell, and lost some of that symmetry.", "Neighbours: Fe has 4 Te at 2.61 Å and 4 Fe (2 at 2.77 and 2 at 2.96 Å) [FeTe₄ tetrahedron, angles 102 to 116°]. Te has 4 Fe at 2.61 Å.", "The strongest bonds, judged by their lengths, form layers, and the shortest contact between those is Te–Te at 3.97 Å.", "Formation energy: −0.150 eV per atom, from ferromagnetic bcc Fe (space group Im-3m) and trigonal Te (space group P3_121).", "D3's coefficients for Fe aren't steady in this crystal. As its lengths go from 85% to 102%, their change moves D3's energy by 68 meV per atom, by the program s-dftd3. In our tests of HSE06+D3, crystals in which it moved by over 8 meV per atom typically came out 2% larger in volume than in r²SCAN+rVV10, and others 3% smaller. So this cell and its energy may be false.", "Magnetism: antiferromagnetic, with no net moment. Spins are parallel out to 2.77 Å, and opposed in all of the Fe–Fe pairs at 2.96 Å and in all at 4.06 Å. The moments within atomic spheres, whose radii are about 0.4 of each atom's shortest bond and so grow with it, are Fe ±3.07 μB.", "This is the lowest state found from 23 collinear starts. On one structure from earlier in the search, far from the final one, rougher runs with fewer k-points give the states these energies in meV per Fe, by the share of Fe–Fe pairs that are opposed: this order (half at 2.87 Å, all at 4.06 Å and all at 6.14 Å), −304; half at 2.87 Å, all at 4.06 Å and none at 6.14 Å, −302; half at 2.87 Å, half at 4.06 Å and all at 6.14 Å, −198; all at 2.87 Å, none at 4.06 Å and none at 6.14 Å, −96; parallel, 0. With each relaxed and with the full k-points, this state lies 223 meV per Fe below parallel spins. The list leaves out further states, from −94 up. In the list, the states at −198 and 0 are metals.", "Band gap (r²SCAN+D3): 0.49 eV, indirect. The least direct gap is 0.51 eV. That is in the zone of the magnetic cell, which is twice as large as the crystal's primitive cell and folds its bands. Spin–orbit coupling, which is left out, may narrow or close this gap. In our tests on 257 tellurides, pooled over methods from PBE and r²SCAN to hybrids and G₀W₀, it took 0.2 eV off the gap in the median, and up to 0.6."], "on_the_method": {"caveats": ["D3's coefficients for Fe aren't steady in this crystal. As its lengths go from 85% to 102%, their change moves D3's energy by 68 meV per atom, by the program s-dftd3. In our tests of HSE06+D3, crystals in which it moved by over 8 meV per atom typically came out 2% larger in volume than in r²SCAN+rVV10, and others 3% smaller. So this cell and its energy may be false.", "D3's coefficients change steeply with this crystal's size, which may have given it a false cell, energy, modulus or magnetic order."]}}, "run_times": {"this_calculation": ["r²SCAN+D3 single point, 27 runs: from 3 s (4 atoms, 100 k-points, spin-polarised) to 18 s (8 atoms, 144 k-points, spin-polarised, light settings) on 4 vCPUs (AMD EPYC), summing to 3.7 min.", "r²SCAN+D3 single point, 3 runs (spin-polarised, light settings): from 5 s (8 atoms, 250 k-points) to 7 s (16 atoms, 96 k-points) on 16 vCPUs (AMD EPYC), summing to 18 s.", "r²SCAN+D3 relaxation, 3 runs (4 atoms): from 5 s (400 k-points, 2 steps) to 17 s (432 k-points, spin-polarised, 8 steps) on 4 vCPUs (AMD EPYC), summing to 31 s.", "r²SCAN+D3 relaxation, 15 runs (spin-polarised): from 10 s (8 atoms, 96 k-points, 5 steps) to 44 s (16 atoms, 120 k-points, 8 steps) on 16 vCPUs, summing to 5.1 min.", "r²SCAN+D3 single point, 2 runs (spin-polarised, light settings): 13 s (4 atoms, 288 k-points) and 35 s (8 atoms, 200 k-points) on 4 vCPUs (AMD EPYC).", "r²SCAN+D3 relaxation, 2 runs (8 atoms, spin-polarised): 73 s (432 k-points, 10 steps) and 3.4 min (200 k-points, 25 steps) on 16 vCPUs (AMD EPYC).", "r²SCAN+D3 single point with band energies (8 atoms, 200 k-points, bands at 116 k-points, spin-polarised): 12 s on 16 vCPUs (AMD EPYC).", "r²SCAN+D3 single point with band energies, 2 runs (8 atoms, 200 k-points, spin-polarised): 11 s (bands at 11 k-points) and 12 s (bands at 16 k-points) on 4 vCPUs (AMD EPYC).", "s-dftd3, D3 dispersion energies at several volumes (8 atoms): 1 s on 4 vCPUs (Intel Xeon).", "Together these used 3.1 vCPU-hours."]}}